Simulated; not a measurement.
{"property": "adsorption energy", "adsorbate": "MgCp2", "adsorbate_name": "bis(cyclopentadienyl)magnesium", "adsorbate_formula": "C10H10Mg", "surface": "dried amorphous SiO₂, with strained, exposed Si and 1.4 free OH per nm²", "series": ["Adsorption of the compounds MCp2 on dried amorphous SiO₂, with strained, exposed Si and 1.4 free OH per nm², changing the central atom M", "Adsorption of MgCp2 on amorphous SiO₂, changing how the surface is ended"], "definition": "The energy of the slab with one adsorbate, less those of the relaxed clean slab and the free adsorbate, so that a negative one means binding. It has no zero-point, thermal or spin–orbit term.", "method": "Plane-wave PAW DFT, with a dipole correction and Gaussian smearing of 0.01 eV, extrapolated to none. r²SCAN+rVV10 relaxed the slabs at a cutoff of 570 eV with the Γ point. rev-vdW-DF2, RPBE-D3, HSE06-D3 and ωB97M-V are self-consistent single points on those structures, at 510 eV (570 for ωB97M-V). D3 is the dftd3 library's, with zero damping for RPBE and Becke–Johnson damping for HSE06. The free adsorbate is in a box, at Γ, relaxed from a conformer that the learned potential OrbMol chose. The DFT code's cutoffs are the middle of a smooth edge, and its single points have its search for lower electronic states. The slab's runs have no spin, and that with the adsorbate was tested for a magnetic state.", "slab": "The slab was cut from a glass that the learned potential PET-MAD-S 1.6 quenched from the melt, and that r²SCAN+rVV10 relaxed to zero stress. Its lower part is held, and the cut bonds there are capped with H or OH. That potential chose which silanols to condense, and annealed the top, and r²SCAN+rVV10 then chose among several forms. Its cell has 58 O, 29 Si and 8 H, and one adsorbate on one side, which is 0.69 per nm².", "search": "The learned potential PET-MAD with D3 and another learned potential proposed poses from 240 starts and 48 further moves. DFT took a few steps in 16 trials, and went on to relax 6. The search was for the whole molecule, and didn't look for its reactions, whose products may lie much lower. A further search with PET-MAD, from 80 more starts, let the molecule's ligands slip on its metal, and DFT's trials include its best whole poses. Starts were put in contact, so a barrier may lie between the gas and a structure here.", "known_errors": "Against 14 measured energies of small molecules on hydroxylated silica, r²SCAN+rVV10 failed our check. It missed them by 0.51 eV on average (95% of their mean), mostly binding too strongly, and changes between like cases by 0.30 eV (326%). The other methods' errors in the energies were 83% in rev-vdW-DF2, 78% in RPBE-D3, 101% in HSE06-D3 and 93% in ωB97M-V. All but one of those cases set a powder against the best site of a small patch of glass, which has deep hollows and strained Si. They leave out additions across a Si–O bond, by a rule made after the first results. On quartz, the one crystal, r²SCAN+rVV10's error was 5%. None of those adsorbates had Mg. In 76 adsorptions of molecules on silicon and, less often, its oxide and nitride, mostly weak ones, the mean differences from our values corrected to CCSD(T) were 8% (0.05 eV) for r²SCAN+rVV10, 10% for rev-vdW-DF2, 12% for ωB97M-V, 15% for RPBE-D3 and 17% for HSE06-D3. In 70 random cases, two searches that were at least as thorough as this one differed by over 0.05 eV in five (by up to 1.2 eV, or about 50%), and in a sixth only one of them found a minimum with the molecule whole. So a lower structure is missed in a few per cent or more. In 25 cases, 1.3 to 2 times the area moved the energy by 0.02 eV on average (1%), and 0.19 at most. In 27 cases on nine crystalline faces, a slab half as thick again moved it by 0.01 eV on average (1%) and 0.08 at most, but on rutile TiO₂(110) the thickness moved it by up to 0.3 eV (12%). ", "notes": ["A ligand has slipped or loosened, so that 7 of the molecule's 10 Mg–C bonds are still near a normal length.", "This is one patch of 1.5 nm² of one glass, whose sites differ from each other and from other patches'. It has strained small rings, and hollows about 5 Å deep. Its two silanols are a vicinal pair, with no hydrogen bond. One top Si is strongly flattened, and may be unusually reactive.", "The energies here count from a higher, metastable form."], "doubts": ["Some of these results are doubtful; see the notes after them."], "lower_product_from_another_start": {"about": "So in r²SCAN+rVV10 the whole adsorbate is at best metastable. The barrier to this wasn't calculated and may be high, and other products may lie lower.", "binding": "It is split into C5H5Mg (bonded to the surface's O) and C5H5 (bonded to the surface's Si). Within the adsorbate 5 Mg–C bonds opened. Within the slab 1 Si–O bond opened."}, "in_r²SCAN+rVV10": {"geometry": {"about": "A bond here is a distance within 0.4 Å of the sum of two covalent radii, or 0.3 Å with H.", "binding": "Its Mg is bonded to 1 O of the surface; 1 of its C is bonded to 1 Si of the surface. Within the adsorbate 3 Mg–C bonds opened.", "bonds_to_the_surface": {"adsorbate Mg (which had bonds to 10 C) to surface O (which had bonds to 2 Si)": {"ang": [1.97], "bond_index_ICOBI": [0.17]}, "adsorbate C (which had bonds to 2 C, 1 H and 1 Mg) to surface Si (which had bonds to 4 O)": {"ang": [1.95], "bond_index_ICOBI": [0.65]}}, "height_of_its_lowest_C_over_the_outermost_O_ang": 0.43, "its_most_changed_bonds_free_and_adsorbed_ang": {"Mg–C": [[2.322, 3.468], [2.322, 3.241], [2.322, 2.966], [2.322, 2.57]], "C–C": [[1.418, 1.483], [1.418, 1.479], [1.418, 1.358], [1.418, 1.371]], "C–H": [[1.08, 1.097], [1.08, 1.084], [1.08, 1.082], [1.08, 1.081]]}, "largest_move_in_the_slab_but_for_H_ang": {"O": 0.39}, "shortest_distance_to_its_periodic_images_ang": 6.12}, "parts_of_the_energy_eV": {"straining_the_slab": 2.21, "straining_the_adsorbate": 2.21, "between_its_periodic_images_without_the_slab": -0.01, "joining_the_two_in_those_shapes": -5.5}, "rVV10's_term_within_the_whole_eV": -0.4, "bader_charges_e": {"net_on_the_adsorbate's_atoms": 0.19, "at_its_closest_bonds_before_and_after": {"adsorbate Mg (which had bonds to 10 C)": [1.71, 1.72], "surface O (which had bonds to 2 Si)": [-1.66, -1.68], "adsorbate C (which had bonds to 2 C, 1 H and 1 Mg)": [-0.2, -0.59], "surface Si (which had bonds to 4 O)": [3.31, 3.25]}}, "dipole_of_the_free_adsorbate_debye": 0.0, "shift_of_the_vacuum_level_on_adsorption_eV": -0.81, "other_relaxed_structures": [{"binding": "Its Mg is bonded to 1 O of the surface. Within the adsorbate 2 Mg–C bonds opened.", "closest_bonds": ["adsorbate Mg (which had bonds to 10 C) to surface O (which had bonds to 1 H and 1 Si), 2.10 Å"], "energy_from_the_same_zero_eV": -1.03}], "structure": {"about": "In Å, from the slab's nearest atom, with z along the outward normal.", "cell_ang": [[12.048, 0.0, 0.0], [-0.184, 12.041, 0.0], [0.0, 0.0, 31.0]], "adsorbate": ["Mg -1.05 1.46 2.81", "C -1.55 2.29 4.94", "C -2.18 1.03 4.81", "C -3.14 1.12 3.77", "C -3.11 2.45 3.27", "C -2.12 3.17 3.99", "H -0.78 2.55 5.65", "H -1.97 0.15 5.40", "H -3.80 0.33 3.44", "H -3.76 2.85 2.51", "H -1.87 4.21 3.84", "C 0.69 -1.49 2.26", "C 1.08 -0.22 1.61", "C 1.18 0.74 2.74", "C 0.83 0.09 3.90", "C 0.49 -1.28 3.59", "H 0.52 -2.41 1.72", "H 2.04 -0.28 1.09", "H 1.61 1.73 2.68", "H 0.84 0.51 4.89", "H 0.14 -2.01 4.31"], "nearest_atoms_of_the_slab": ["Si 0.00 0.00 0.00", "O -0.88 1.57 0.85", "O 0.86 -1.32 -0.70", "O -3.36 1.19 0.33", "H 2.42 3.95 1.21", "O -1.89 3.91 0.71", "O 0.67 1.16 -1.01", "Si -2.14 2.36 0.17", "O -1.58 -0.69 0.02", "Si 2.05 -1.80 -1.67", "O 2.77 -4.64 0.83", "O 3.06 -0.57 -2.04", "O -4.45 -1.31 0.39", "O 2.67 4.87 1.35", "O 3.03 -2.96 -1.07", "O -2.09 6.53 1.02", "Si -3.20 -0.37 -0.20", "Si -1.28 5.37 0.22"]}}, "orbital_levels_from_the_vacuum_eV": {"about": "A thin slab's edges differ from a thick crystal's, and may be those of either face. An empty level within 1.2 eV of the vacuum is left out.", "r²SCAN+rVV10": {"clean_slab_over_the_whole_zone": {"highest_filled": -8.0, "lowest_empty": -2.19}, "free_adsorbate": {"highest_filled": -5.53}, "with_the_adsorbate_on_the_mesh": {"highest_filled": -5.82, "lowest_empty": -2.35, "shares_of_those_on_the_adsorbate": [0.96, 0.9]}}, "HSE06": {"clean_slab_over_the_whole_zone": {"highest_filled": -8.93, "lowest_empty": -2.01}, "free_adsorbate": {"highest_filled": -5.96}, "with_the_adsorbate_on_the_mesh": {"highest_filled": -6.26, "lowest_empty": -1.99, "shares_of_those_on_the_adsorbate": [0.96, 0.9]}}}, "notes_on_the_results": {"doubts": ["It counts as whole, but has 3 Mg–C bonds stretched by over 18%, and so has gone part of the way to a reaction."]}, "runs_below": "They are those on the slab with its adsorbate, and any that ran out of memory. The references' had like inputs, and are left out with their warnings. The first steps were stopped after six on purpose, which the DFT code can call a failure.", "run_times": ["relaxations with a learned potential, and not DFT (116 atoms): 38 s on one shared H100.", "search for poses with the learned potential PET-MAD-S 1.6.0 and D3, 2 runs (116 atoms): 1,043 to 1,729 s each on 16 vCPUs (AMD EPYC, Intel Xeon).", "r²SCAN+rVV10 first steps from several poses in the DFT code, 5 runs (116 atoms): 139 to 364 s each on 8 vCPUs (AMD EPYC, Intel Xeon).", "r²SCAN+rVV10 relaxation, 7 runs (116 atoms): 101 to 510 s each on 8 vCPUs (AMD EPYC, Intel Xeon).", "r²SCAN+rVV10 single point, 4 runs (116 atoms): 144 to 327 s each on 8 vCPUs (AMD EPYC, Intel Xeon).", "rev-vdW-DF2 and RPBE single points, 2 runs (116 atoms): 36 to 38 s each on 8 vCPUs (AMD EPYC).", "HSE06 single point, 2 runs (116 atoms): 260 to 262 s each on 8 vCPUs (AMD EPYC).", "run in the DFT code that needed more memory, 2 runs: 349 to 927 s each on 8 vCPUs (AMD EPYC, Intel Xeon).", "ωB97M-V single point, 2 runs (116 atoms): 528 to 630 s each on 16 vCPUs (AMD EPYC, Intel Xeon)."]}